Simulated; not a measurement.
{"formula": "Sn2SbSe6", "space_group": "C2/m", "property": "plasma frequency and Fermi velocity", "method": {"name": "r²SCAN+rVV10", "program": "The DFT code and BoltzTraP2 26.3.1", "known_error": "In our tests on 28 metals, its plasma frequencies missed the measured ones by 13% in the median and were mostly too high, most of all in the magnets Fe and FeSn, at 1.7 and 2.6 times the measured."}, "notes": ["BoltzTraP2 interpolated the bands from 262 irreducible k-points. The sums over the Fermi surface are at 300 K, without spin–orbit coupling. The plasma frequency is Drude's, unscreened. All electrons are taken to have one mean free path λ, which isn't calculated. Correlations that make electrons heavier are left out."], "values": {"plasma_frequency_eV": 2.08, "rms_fermi_velocity_1e5_m_per_s": 4.75, "resistivity_times_mean_free_path_1e-16_ohm_m2": 55.3, "lowest_plasma_frequency_eV": 1.06, "highest_plasma_frequency_eV": 2.73, "resistivity_times_mean_free_path_along_best_axis_1e-16_ohm_m2": 31.1, "resistivity_times_mean_free_path_along_worst_axis_1e-16_ohm_m2": 209}, "structure": {"cell": {"a": 16.845, "b": 3.814, "c": 7.611, "beta": 102.84}, "sites": [["Sn", "4i", 0.3325, 0, 0.6647], ["Sb", "2a", 0, 0, 0], ["Se", "4i", 0.1689, 0, 0.0827], ["Se", "4i", 0.1675, 0, 0.5884], ["Se", "4i", 0.499, 0, 0.7365]], "relaxed_in": "r²SCAN+rVV10", "starting_structure": "a calculated one from the Alexandria database"}, "ground_state": {"method": "r²SCAN+rVV10", "program": "dft", "energy_above_hull_meV_per_atom": 21, "magnetic_order": "none"}, "notes_on_the_results": {"notes": ["The plasma frequency is 2.73 eV along b, 2.10 at 3° from the normal to the ab plane and 1.06 at 3° from a, with a root mean square of 2.08. On their own k-mesh, these sums have 0.19 states per eV and atom at the Fermi level.", "The resistivity times λ is 31.1 × 10⁻¹⁶ Ω m² along b, 57.6 at 3° from the normal to the ab plane and 209 at 3° from a, with a harmonic mean of 55.3."]}, "run_times": {"this_property": ["r²SCAN+rVV10 single point with band energies, 3 runs (9 atoms, 200 k-points): from 11 s (bands at 86 k-points) to 18 s (bands at 320 k-points) on 16 vCPUs (AMD EPYC), summing to 44 s.", "BoltzTraP2, band interpolation and Boltzmann transport, 2 runs (9 atoms, 2 bands): 2 s (86 irreducible k-points) and 2 s (262 irreducible k-points) on 4 vCPUs (AMD EPYC).", "Together these used 12 vCPU-minutes."]}}